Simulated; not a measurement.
{"formula": "Rb3Ag2ZnF9", "space_group": "P-3m1", "property": "relaxed structure and formation energy", "method": {"name": "r²SCAN", "program": "dft", "known_error": "On oxides and halides in our tests, it missed measured formation enthalpies by 0.07 eV per atom and volumes by 1% on average. Its competing phases and elements may have used any of our builds. Put on one zero, their energies agreed within 0.13 meV per atom in nine of ten, but about one magnetic run in fifty ended in another state."}, "notes": ["A learned potential took the relaxation's first steps, and DFT finished it. No distortion of lower symmetry was looked for, except any that an order of spins or orbitals brings, so the crystal may be unstable against one.", "The hull is built from a list of measured and predicted phases of these elements, in the same method. Most of those were relaxed by a learned potential and then loosely by DFT, which in a few left the potential's cell as it was.", "In our tests the cohesive energies of 22 transition metals missed by 0.4 eV per atom on average, and a compound carries its elements' errors in proportion.", "A label such as Rb1 counts that element's sites, in the structure's order.", "The formation energy is relative to bcc Rb, fcc Ag, hcp Zn and F₂ molecules.", "Our list of phases has no other structure of this formula, so none was compared.", "Its gap is called direct or indirect in the zone of the magnetic cell, which is twice as large as the crystal's primitive cell and folds its bands.", "r²SCAN can choose the wrong magnetic order, or give one to a crystal that really has none."], "caution": "Some of these results are doubtful; see the notes after them.", "structure": {"cell": {"a": 6.039, "c": 7.406}, "sites": [["Rb", "1a", 0, 0, 0], ["Rb", "2d", "1/3", "2/3", 0.3354], ["Ag", "2d", "1/3", "2/3", 0.8253], ["Zn", "1b", 0, 0, 0.5], ["F", "3e", 0.5, 0, 0], ["F", "6i", 0.1575, 0.8425, 0.6568]], "relaxed_in": "r²SCAN", "before_relaxation": {"source": "a calculated one from the Alexandria database", "space_group": "P-3m1", "cell": {"a": 6.152, "c": 7.545}, "sites": [["Rb", "1a", 0, 0, 0], ["Rb", "2d", "1/3", "2/3", 0.3347], ["Ag", "2d", "1/3", "2/3", 0.8256], ["Zn", "1b", 0, 0, 0.5], ["F", "3e", 0.5, 0, 0], ["F", "6i", 0.1576, 0.8424, 0.6565]]}}, "values": {"formation_energy_eV_per_atom": -2.308, "energy_above_hull_meV_per_atom": 9, "cohesive_energy_eV_per_atom": 3.47, "band_gap_eV": 0.08, "gap_is_direct": false, "least_direct_gap_eV": 0.15, "density_g_per_cm3": 5.03, "volume_Å3_per_atom": 15.59, "magnetic_order": "antiferromagnetic", "kind_of_order_is_decided_in_this_method": true, "net_moment_μB_per_formula_unit": 0.0, "dimensions_of_bonding": 3, "is_polar": false, "nearest_neighbours_Å": {"Zn–F": 2.02, "Ag–F": 2.17, "Rb–F": 3.01}, "neighbours": {"Rb1": "12 F (6 at 3.02 and 6 at 3.03 Å) [RbF₁₂ cuboctahedron]", "Rb2": "12 F (3 at 3.01, 6 at 3.02 and 3 at 3.03 Å) [RbF₁₂ cuboctahedron]", "Ag": "6 F (3 at 2.17 and 3 at 2.22 Å) [AgF₆ octahedron]", "Zn": "6 F at 2.02 Å [ZnF₆ octahedron]", "F1": "2 Ag at 2.17 Å (180° apart) and 4 Rb (2 at 3.02 and 2 at 3.03 Å)", "F2": "1 Zn at 2.02 Å, 1 Ag at 2.22 Å (Zn–F–Ag 179°) and 4 Rb (1 at 3.01, 2 at 3.02 and 1 at 3.03 Å)"}, "shortest_distances_of_other_pairs_Å": {"Rb–Ag": 3.63, "Rb–Zn": 3.69}, "lowest_mixture_of_other_formulas": [{"formula": "RbAgF3", "space_group": "I4/mcm", "share_of_atoms": 0.667, "formation_energy_eV_per_atom": -2.067, "structure_is_from": "the Materials Project"}, {"formula": "RbZnF3", "space_group": "Pm-3m", "share_of_atoms": 0.333, "formation_energy_eV_per_atom": -2.817, "structure_is_by_analogy": true}], "energy_above_that_mixture_meV_per_atom": 9}, "notes_on_the_results": {"notes": ["Through its 6 F, Ag shares corners with 3 Ag (Ag–F–Ag 180°) and 3 Zn. Through its 6 F, Zn shares corners with 6 Ag. That count leaves out Rb.", "In its magnetic order, a distortion strains the crystal by up to 0.9% and shifts atoms by up to 0.03 Å, which is averaged out in the structure that is given. Before that averaging, Ag has 6 F (1 at 2.15, 3 at 2.18 and 2 at 2.25 Å).", "Without a U, the gap in r²SCAN of a compound with moments on an open d shell can be several times too narrow."]}, "run_times": {"relaxation_and_ground_state": ["The learned potential PET-MAD, first guess at the structure, which DFT may not use (15 atoms): 11 s on 4 vCPUs (AMD EPYC).", "r²SCAN single point, 4 runs (15 atoms): from 7 s (36 k-points, spin-polarised) to 12 s (144 k-points, spin-polarised, light settings) on 4 vCPUs, summing to 37 s.", "r²SCAN single point, 9 runs (spin-polarised): from 12 s (30 atoms, 50 k-points, light settings) to 25 s (15 atoms, 448 k-points) on 16 vCPUs, summing to 2.9 min.", "r²SCAN relaxation, 3 runs (spin-polarised): from 12 s (15 atoms, 144 k-points, 4 steps) to 34 s (30 atoms, 48 k-points, 5 steps) on 16 vCPUs (Intel Xeon), summing to 62 s.", "r²SCAN single point (15 atoms, 100 k-points, spin-polarised, light settings): 38 s on 4 vCPUs (AMD EPYC).", "r²SCAN single point with band energies, 3 runs (30 atoms, 72 k-points, spin-polarised): from 37 s (bands at 10 k-points) to 2.2 min (bands at 114 k-points) on 16 vCPUs (Intel Xeon), summing to 3.8 min.", "Together these used 2.2 vCPU-hours."]}}